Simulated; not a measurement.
{"formula": "KNaMoO2F4", "space_group": "P4/nmm", "property": "infrared spectrum", "method": {"name": "r²SCAN, from the harmonic vibrations at Γ and the Born charges", "program": "dft", "known_error": "In our tests of r²SCAN on 200 measured infrared and Raman lines of 41 crystals, half of the frequencies were within 1.6% and nine in ten within 7%, soft ones worst, but no intensity was compared with a measurement."}, "notes": ["By symmetry, the optical modes are 6A1g + 2B1g + 2B2g + 8Eg, seen in Raman spectra alone; 6A2u + 7Eu, seen in infrared spectra alone; and A1u + A2g + 2B1u + B2u, seen in neither.", "Only a few kinds of bond are examined in naming a mode's motion, so it may also stretch others.", "The lines are at their harmonic, transverse frequencies, and a negative one is imaginary. Stability away from Γ wasn't calculated. Intensities are areas, averaged over directions and for a mole of the formula as it's written. A relative one has the largest as 100, and is null where symmetry forbids the line. Brackets give the direction of the field that is absorbed. Only the main shares of the kinetic energy are given.", "The remaining notes are on the crystal's structure and ground state.", "The gap in r²SCAN is typically 20 to 30% too narrow, by our tests."], "caution": "Some of these results are doubtful; see the notes after them.", "values": {"infrared_active_lines": 13, "strongest_line_cm-1": null, "as_calculated_for_the_unstable_structure": {"strongest_line_cm-1": 549, "its_intensity_km_per_mol": 951, "total_intensity_km_per_mol": 3096, "highest_polar_longitudinal_frequency_cm-1": 955, "lines": [{"frequency_cm-1": -102, "symmetry": "Eu (⊥ c)", "relative_intensity": 19, "raman_active": false, "kinetic_energy": "O 72%, F 25%"}, {"frequency_cm-1": -70, "symmetry": "Eg", "relative_intensity": null, "raman_active": true, "kinetic_energy": "F 40%, O 24%, Mo 20%"}, {"frequency_cm-1": 41, "symmetry": "Eg", "relative_intensity": null, "raman_active": true, "kinetic_energy": "F 55%, O 40%"}, {"frequency_cm-1": 47, "symmetry": "A2g", "relative_intensity": null, "raman_active": false, "kinetic_energy": "F 100%"}, {"frequency_cm-1": 49, "symmetry": "A1u", "relative_intensity": null, "raman_active": false, "kinetic_energy": "F 100%"}, {"frequency_cm-1": 91, "symmetry": "A1g", "relative_intensity": null, "raman_active": true, "kinetic_energy": "Mo 48%, F 30%"}, {"frequency_cm-1": 95, "symmetry": "Eg", "relative_intensity": null, "raman_active": true, "kinetic_energy": "O 52%, Mo 30%"}, {"frequency_cm-1": 107, "symmetry": "Eu (⊥ c)", "relative_intensity": 0, "raman_active": false, "kinetic_energy": "F 58%, O 36%"}, {"frequency_cm-1": 116, "symmetry": "Eu (⊥ c)", "relative_intensity": 11, "raman_active": false, "kinetic_energy": "K 81%"}, {"frequency_cm-1": 118, "symmetry": "B1g", "relative_intensity": null, "raman_active": true, "kinetic_energy": "K 100%"}, {"frequency_cm-1": 120, "symmetry": "Eg", "relative_intensity": null, "raman_active": true, "kinetic_energy": "K 77%, F 16%"}, {"frequency_cm-1": 148, "symmetry": "A2u (∥ c)", "relative_intensity": 3, "raman_active": false, "kinetic_energy": "K 85%"}, {"frequency_cm-1": 172, "symmetry": "Eg", "relative_intensity": null, "raman_active": true, "kinetic_energy": "Na 59%, F 35%"}, {"frequency_cm-1": 187, "symmetry": "Eu (⊥ c)", "relative_intensity": 44, "raman_active": false, "kinetic_energy": "Na 62%, F 25%"}, {"frequency_cm-1": 204, "symmetry": "A1g", "relative_intensity": null, "raman_active": true, "kinetic_energy": "Na 87%"}, {"frequency_cm-1": 209, "symmetry": "A2u (∥ c)", "relative_intensity": 15, "raman_active": false, "kinetic_energy": "Na 88%"}, {"frequency_cm-1": 225, "symmetry": "Eu (⊥ c)", "relative_intensity": 6, "raman_active": false, "kinetic_energy": "Mo 35%, F 33%, Na 26%"}, {"frequency_cm-1": 233, "symmetry": "B1u", "relative_intensity": null, "raman_active": false, "kinetic_energy": "F 100%"}, {"frequency_cm-1": 238, "symmetry": "B2g", "relative_intensity": null, "raman_active": true, "kinetic_energy": "F 100%"}, {"frequency_cm-1": 252, "symmetry": "Eg", "relative_intensity": null, "raman_active": true, "kinetic_energy": "Na 28%, F 25%, Mo 23%"}, {"frequency_cm-1": 258, "symmetry": "B1g", "relative_intensity": null, "raman_active": true, "kinetic_energy": "F 100%"}, {"frequency_cm-1": 266, "symmetry": "B2u", "relative_intensity": null, "raman_active": false, "kinetic_energy": "F 100%"}, {"frequency_cm-1": 330, "symmetry": "A2u (∥ c)", "relative_intensity": 0, "raman_active": false, "kinetic_energy": "F 57%, Mo 29%"}, {"frequency_cm-1": 334, "symmetry": "A1g", "relative_intensity": null, "raman_active": true, "kinetic_energy": "F 56%, Mo 24%"}, {"frequency_cm-1": 340, "symmetry": "Eu (⊥ c)", "relative_intensity": 4, "raman_active": false, "kinetic_energy": "O 60%, F 40%"}, {"frequency_cm-1": 358, "symmetry": "Eg", "relative_intensity": null, "raman_active": true, "kinetic_energy": "O 59%, F 40%"}, {"frequency_cm-1": 505, "symmetry": "B2g", "relative_intensity": null, "raman_active": true, "kinetic_energy": "F 100%"}, {"frequency_cm-1": 506, "symmetry": "B1u", "relative_intensity": null, "raman_active": false, "kinetic_energy": "F 100%"}, {"frequency_cm-1": 549, "symmetry": "Eu (⊥ c)", "relative_intensity": 100, "raman_active": false, "kinetic_energy": "F 78%, Mo 19%"}, {"frequency_cm-1": 554, "symmetry": "Eg", "relative_intensity": null, "raman_active": true, "kinetic_energy": "F 77%, Mo 22%"}, {"frequency_cm-1": 573, "symmetry": "A1g", "relative_intensity": null, "raman_active": true, "kinetic_energy": "F 95%"}, {"frequency_cm-1": 601, "symmetry": "A2u (∥ c)", "relative_intensity": 0, "raman_active": false, "kinetic_energy": "F 99%"}, {"frequency_cm-1": 778, "symmetry": "A2u (∥ c)", "relative_intensity": 88, "raman_active": false, "kinetic_energy": "O 79%, Mo 20%", "motion": "stretches Mo–O"}, {"frequency_cm-1": 796, "symmetry": "A1g", "relative_intensity": null, "raman_active": true, "kinetic_energy": "O 79%, Mo 16%", "motion": "stretches Mo–O"}, {"frequency_cm-1": 918, "symmetry": "A2u (∥ c)", "relative_intensity": 34, "raman_active": false, "kinetic_energy": "O 93%", "motion": "stretches Mo–O"}, {"frequency_cm-1": 926, "symmetry": "A1g", "relative_intensity": null, "raman_active": true, "kinetic_energy": "O 88%", "motion": "stretches Mo–O"}]}}, "structure": {"origin_choice": 2, "cell": {"a": 5.953, "c": 8.307}, "sites": [["K", "2a", 0.75, 0.25, 0], ["Na", "2c", 0.25, 0.25, 0.2755], ["Mo", "2c", 0.25, 0.25, 0.7593], ["O", "2c", 0.25, 0.25, 0.5489], ["O", "2c", 0.25, 0.25, 0.9789], ["F", "8j", 0.0206, 0.0206, 0.7673]], "relaxed_in": "r²SCAN", "starting_structure": "a calculated one from the Materials Project"}, "ground_state": {"method": "r²SCAN", "program": "dft", "energy_above_hull_meV_per_atom": 158, "magnetic_order": "none"}, "notes_on_the_results": {"notes": ["The second strongest line, at 778 cm⁻¹, is 88% as strong as the strongest, so a small error could make them change places. No line or strength counts as a value, since the structure is unstable.", "The Born charges, as means over directions and each element's atoms, are 1.13 for K, 1.33 for Na, 4.82 for Mo, −1.54 for O and −1.05 for F. A line's dipole needn't follow from the mean Born charges, since their principal values run from −2.78 to −0.78 for O and from −1.97 to −0.54 for F.", "An imaginary frequency means that in r²SCAN the crystal would distort along that vibration. Moving the atoms along the vibration at 102i cm⁻¹ would lower the space group to Aem2 or Pmn2_1, or further, depending on how its components are combined."]}, "run_times": {"this_property": ["r²SCAN DFPT Γ-point phonons, permittivity and Born charges with their ground state (18 atoms, 64 k-points, further k-points of its own for the field's response): 39 s on 16 vCPUs (Intel Xeon)."]}}